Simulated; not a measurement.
{"formula": "PdTeSe", "space_group": "P3m1", "property": "orbital make-up of the electronic states", "method": {"name": "r²SCAN+rVV10, with Löwdin's projections of the states", "program": "our DFT code", "known_error": "In our tests on 61 crystals, our DFT code and VASP agreed within 0.05 eV on a centre and 1 point on a share nine times in ten, but another choice of orbitals often changes a share by 10 to 60% of itself, and typically moves a centre by 0.1 eV, or by 0.3 for an early metal's d and 0.7 for a metal's p."}, "notes": ["Our DFT code projects the states on free atoms' orbitals, made orthogonal by Löwdin's method, and our own script averages over energy, so counts and shares are approximate.", "A shell's centre is the mean energy of the middle 80% of its filled states, over all its element's atoms, and its marks are the means around their 10% and 90% points. Its count includes its share of the bonds, so a formally empty shell has one too.", "Energies are from the Fermi level, and states are counted down to −12 eV, or −17 for Te 5s, Te 5p and Se 4p. A shell may have gaps between its marks, so its centre is a mean and needn't be a level. Weight in a distant band can pull a mark far out, and the centre too.", "Densities of states are of both spins, and are converged to about 5%, except beside narrow peaks and in dips. Those at the Fermi level are averaged over about 0.1 eV, so beside a steep edge they take in its tail.", "The rest of the states lies in shells that aren't named, such as most elements' outer s, or in no orbital, as between the atoms. Most metals' empty p shells aren't projected on, so their neighbours' counts and shares take in part of that weight.", "These states are calculated without spin–orbit coupling, which would split Se 4p and Te 5p."], "structure": {"cell": {"a": 3.908, "c": 4.984}, "sites": [["Pd", "1a", 0, 0, 0], ["Te", "1b", "1/3", "2/3", 0.2824], ["Se", "1c", "2/3", "1/3", 0.746]], "relaxed_in": "r²SCAN+rVV10", "starting_structure": "a calculated one from the Materials Project"}, "values": {"filled_shells": {"Pd 4d": {"electrons_per_atom": 9.0, "centre_eV": -3.87, "lower_mark_eV": -5.6, "upper_mark_eV": -2.2}, "Te 5s": {"electrons_per_atom": 1.9, "centre_eV": -11.74, "lower_mark_eV": -12.8, "upper_mark_eV": -6.5}, "Te 5p": {"electrons_per_atom": 3.9, "centre_eV": -3.66, "lower_mark_eV": -6.1, "upper_mark_eV": -1.0}, "Se 4p": {"electrons_per_atom": 4.4, "centre_eV": -3.51, "lower_mark_eV": -6.0, "upper_mark_eV": -1.0}}, "states_at_the_fermi_level_per_eV_per_atom": 0.43, "mean_states_per_eV_per_atom_in_ranges_from_the_fermi_level": {"−1.5 to 0 eV": 0.44, "−0.3 to 0 eV": 0.32, "0 to 0.3 eV": 0.5, "0 to 1.5 eV": 0.55}, "shares_at_the_fermi_level_percent": {"Te 5p": 40, "Se 4p": 29, "Pd 4d": 23, "Te 5s": 2, "the rest": 6}, "states_at_the_fermi_level_per_eV_per_atom_of_its_element": {"Pd 4d": 0.3, "Te 5s": 0.03, "Te 5p": 0.52, "Se 4p": 0.37}}, "ground_state": {"method": "r²SCAN+rVV10", "program": "our DFT code", "energy_above_hull_meV_per_atom": 0, "magnetic_order": "none"}, "notes_on_the_results": {"notes": ["Within 1.5 eV of the Fermi level the density of states, per eV and atom and averaged over about 0.1 eV, is highest (0.72) at the upper end of that range. Within 1.5 eV of the Fermi level it is lowest (0.25) at −0.35 eV."]}, "run_times": {"this_property": ["Our DFT code, r²SCAN+rVV10 single point with density of states (3 atoms, 847 k-points, 4,693-point k-mesh for the density of states): 31 s on 4 vCPUs (AMD EPYC)."]}}